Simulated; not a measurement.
{"formula": "CePaN2Te", "space_group": "I4mm", "property": "magnetic ground state among collinear orders", "method": {"name": "r²SCAN", "program": "dft", "known_error": "On compounds of Ce, Yb and the actinides in our tests, it told rightly whether a magnet has a net moment or is an antiferromagnet in 29 of 41, and gave moments to 30 of 43 that have no magnetic order. Its competing phases and elements may have used any of our builds. Put on one zero, their energies agreed within 0.13 meV per atom in nine of ten, but about one magnetic run in fifty ended in another state."}, "notes": ["The moments are spins alone, and a site's is that within a sphere whose radius is about 0.4 of its atom's shortest bond.", "The values with spin–orbit coupling rest on a further run, with no atom moved and the spins started along c. All the others leave it out. A small change in Ce's spin doesn't show that the coupling matters little.", "Few compounds of Pa have been made, so a missing competing phase is likelier than usual.", "r²SCAN leaves the 4f electron of trivalent Ce at the Fermi level, which can make an insulator a metal. A partly filled 4f shell has several states in r²SCAN, and a calculation can end in one that is up to 0.1 eV per atom above the lowest.", "The ground state's two gaps alone don't show whether spin–orbit coupling has inverted the bands.", "Beside the open 4f shell of trivalent Ce, Eu or Yb, the gap in r²SCAN usually opens at the 4f levels, and was 4 to 8 times too narrow in our tests on five oxides.", "The moment on Ce is the spin alone, without the orbital moment, which opposes the spin and is usually larger."], "caution": "Some of these results are doubtful; see the notes after them.", "structure": {"cell": {"a": 4.001, "c": 12.88}, "sites": [["Ce", "2a", 0, 0, 0], ["Pa", "2a", 0, 0, 0.3235], ["N", "4b", 0, 0.5, 0.3971], ["Te", "2a", 0, 0, 0.6619]], "relaxed_in": "r²SCAN", "starting_structure": "a calculated one from the Alexandria database"}, "values": {"magnetic_order": "ferromagnetic", "kind_of_order_is_decided_in_this_method": false, "net_moment_μB_per_formula_unit": 1.0, "magnetisation_T": 0.11, "site_moments_μB": {"Ce": 0.85, "Pa": 0.05}, "with_spin_orbit": {"sizes_of_spin_moments_μB": {"Ce": 0.82}, "net_spin_moment_μB_per_formula_unit": 0.97}, "without_it_on_the_same_k_points": {"sizes_of_spin_moments_μB": {"Ce": 0.85}, "net_spin_moment_μB_per_formula_unit": 1.0}, "list_of_orders_from_another_structure_or_filling": [{"order": "spins opposed in half of the Ce–Ce pairs at 4.00 Å and half at 6.99 Å", "energy_meV_per_magnetic_atom": -5.6}, {"order": "parallel spins", "energy_meV_per_magnetic_atom": 0}, {"order": "spins opposed in none of the Ce–Ce pairs at 4.00 Å and all at 6.99 Å", "energy_meV_per_magnetic_atom": 0.5}, {"order": "spins opposed in all of the Ce–Ce pairs at 4.00 Å and half at 6.99 Å", "energy_meV_per_magnetic_atom": 5.7}]}, "ground_state": {"method": "r²SCAN", "program": "dft", "energy_above_hull_meV_per_atom": 0}, "notes_on_the_results": {"notes": ["By their coarse meshes of k-points, the list's energies can be several meV off.", "The runs in the list of orders had another structure, spin state or filling of the orbitals than the ground state, so their energies don't measure the coupling of its spins.", "The magnetic order is undecided, since an order that lay near or below parallel spins in rougher runs has no final run on this structure. The values are for the lowest that has one.", "This is the lowest state found from five collinear starts. The list's distances and energies, per Ce, are from rougher runs with fewer k-points, on the structure to which parallel spins first relaxed. With the two compared states relaxed and with the full k-points, the best other state lies 3.6 meV per Ce higher. The list leaves out the state without moments, which lies at +318.", "Parallel spins gain 58 meV per Ce by a distortion that changes the crystal's symmetry, to which an opposed order led. Much of that gain may come from another filling of the f orbitals, and not from the atoms' moves.", "A distortion to a lower symmetry strains the crystal by up to 0.4% and shifts atoms by up to 0.01 Å, which is averaged out in the structure that is given.", "Another order, which lay 0.5 meV per Ce above parallel spins in the rougher runs, has no final run on this state's structure. So their lead may be smaller."]}}